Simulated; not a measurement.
{"formula": "TiPd6Sn", "space_group": "P4/mmm", "property": "orbital make-up of the electronic states", "method": {"name": "r²SCAN, with Löwdin's projections of the states", "program": "our DFT code", "known_error": "In our tests on 61 crystals, our DFT code and VASP agreed within 0.05 eV on a centre and 1 point on a share nine times in ten, but another choice of orbitals often changes a share by 10 to 60% of itself, and typically moves a centre by 0.1 eV, or by 0.3 for an early metal's d and 0.7 for a metal's p."}, "notes": ["Our DFT code projects the states on free atoms' orbitals, made orthogonal by Löwdin's method, and our own script averages over energy, so counts and shares are approximate.", "A shell's centre is the mean energy of the middle 80% of its filled states, over all its element's atoms, and its marks are the means around their 10% and 90% points. Its count includes its share of the bonds, so a formally empty shell has one too.", "Energies are from the Fermi level, and states are counted down to −12 eV, or −17 for Ti 3d, Sn 5s and Sn 5p. A shell may have gaps between its marks, so its centre is a mean and needn't be a level. Weight in a distant band can pull a mark far out, and the centre too.", "Densities of states are of both spins, and are converged to about 5%, except beside narrow peaks and in dips. Those at the Fermi level are averaged over about 0.1 eV, so beside a steep edge they take in its tail.", "The rest of the states lies in shells that aren't named, such as most elements' outer s, or in no orbital, as between the atoms. Most metals' empty p shells aren't projected on, so their neighbours' counts and shares take in part of that weight.", "These states are calculated without spin–orbit coupling, which would split Sn 5p."], "structure": {"cell": {"a": 3.952, "c": 7.877}, "sites": [["Ti", "1a", 0, 0, 0], ["Pd", "1c", 0.5, 0.5, 0], ["Pd", "1d", 0.5, 0.5, 0.5], ["Pd", "4i", 0, 0.5, 0.2394], ["Sn", "1b", 0, 0, 0.5]], "relaxed_in": "r²SCAN", "starting_structure": "a calculated one from the Alexandria database"}, "values": {"filled_shells": {"Ti 3d": {"electrons_per_atom": 2.6, "centre_eV": -2.78, "lower_mark_eV": -5.1, "upper_mark_eV": -0.7}, "Pd 4d": {"electrons_per_atom": 9.3, "centre_eV": -3.22, "lower_mark_eV": -5.1, "upper_mark_eV": -1.3}, "Sn 5s": {"electrons_per_atom": 1.4, "centre_eV": -7.84, "lower_mark_eV": -9.9, "upper_mark_eV": -1.4}, "Sn 5p": {"electrons_per_atom": 2.5, "centre_eV": -4.45, "lower_mark_eV": -6.2, "upper_mark_eV": -1.2}}, "states_at_the_fermi_level_per_eV_per_atom": 0.23, "mean_states_per_eV_per_atom_in_ranges_from_the_fermi_level": {"−1.5 to 0 eV": 0.71, "−0.3 to 0 eV": 0.21, "0 to 0.3 eV": 0.26, "0 to 1.5 eV": 0.83}, "shares_at_the_fermi_level_percent": {"Pd 4d": 35, "Ti 3d": 23, "Sn 5p": 20, "Sn 5s": 1, "the rest": 21}, "states_at_the_fermi_level_per_eV_per_atom_of_its_element": {"Ti 3d": 0.43, "Pd 4d": 0.11, "Sn 5s": 0.019, "Sn 5p": 0.36}}, "ground_state": {"method": "r²SCAN", "program": "our DFT code", "energy_above_hull_meV_per_atom": 0, "magnetic_order": "none"}, "notes_on_the_results": {"notes": ["Within 1.5 eV of the Fermi level the density of states, per eV and atom and averaged over about 0.1 eV, is highest (1.64) at +1.15 eV. It stays above half of that from +0.63 to +1.38 eV. Within 1.5 eV of the Fermi level it is lowest (0.20) at −0.10 eV."]}, "run_times": {"this_property": ["Our DFT code, r²SCAN single point with density of states (8 atoms, 405 k-points, 2,601-point k-mesh for the density of states): 16 s on 16 vCPUs (AMD EPYC)."]}}